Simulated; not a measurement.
{"formula": "Zr3CuAl3Ge2", "space_group": "P-62m", "property": "optical response and colour of a metal", "method": {"name": "r²SCAN", "program": "dft", "known_error": "In our tests on 21 metals, its reflectance near 633 nm missed the measured one by 4 percentage points in the median, but by 19 to 28 in copper, TiN and AuAl₂, and in an earlier test by 38 in VN."}, "notes": ["The spectrum is that of independent particles, without local fields or spin–orbit coupling. The free electrons' damping isn't calculated, but taken as 0.1 eV. The transitions between bands are smeared by 0.1 eV, and their lifetimes, which would smooth peaks and dips, are left out.", "A reflectance is a flat surface's at normal incidence, and the colour is that of its mirror reflection in daylight. They and ε are means over polarisations. The film is free-standing and has that mean ε, and the sunlight is AM1.5G. The sphere is far smaller than the wavelength, and a value for a range is a mean over photon energy. The dip is the lowest clear local minimum from 390 to 750 nm, and its place is only rough."], "caution": "Some of these results are doubtful; see the notes after them.", "structure": {"cell": {"a": 6.803, "c": 3.825}, "sites": [["Zr", "3f", 0.3901, 0, 0], ["Cu", "1a", 0, 0, 0], ["Al", "3g", 0.7578, 0, 0.5], ["Ge", "2d", "1/3", "2/3", 0.5]], "relaxed_in": "r²SCAN", "starting_structure": "a calculated one from the Alexandria database"}, "values": {"unscreened_plasma_energy_of_free_electrons_eV": null, "polarisation_of_plasmon_and_onset": "none, as they are those of the mean ε", "lowest_plasmon_eV": null, "interband_onset_eV": null, "reflectance_percent": {"450 nm": 51, "550 nm": 56, "633 nm": 53, "650 nm": 54}, "permittivity_at_633_nm": {"ε1": 9.1, "ε2": 24}, "dip_in_reflectance": {"wavelength_nm": 720, "reflectance_percent": 52}, "interband_ε2": {"0.5 eV": 51, "0.75 eV": 49, "1 eV": 41, "1.25 eV": 28, "1.5 eV": 26, "2 eV": 24, "3 eV": 18, "5 eV": 11}, "colour_CIELAB": {"L*": 79, "a*": -4, "b*": 3, "C*": 5}, "sunlight_absorbed_by_an_opaque_piece_percent": 45, "daylight_through_a_10_nm_film_percent": 17, "width_of_hyperbolic_range_eV": 0.0, "absorption_of_a_small_sphere_in_water_um2_per_um3": {"400 to 700 nm": 11, "700 to 1350 nm": 4.1}, "mean_interband_ε2_from_800_to_2500_nm": 38}, "ground_state": {"method": "r²SCAN", "program": "dft", "energy_above_hull_meV_per_atom": 13, "magnetic_order": "none"}, "notes_on_the_results": {"notes": ["In this method it is a semimetal, whose few free carriers depend on how the Fermi level is smeared. Their plasma energy comes out about 1.4 eV (1.4 across c and 1.2 along c), which is too rough to count as a value, and the plasmon gets none either.", "The mean ε₂ of the transitions between bands is already over 1 at 0.3 eV, the lowest energy that is looked at, so no onset is given.", "The absorption of a small sphere of it in water has no strong, clear peak between 0.5 and 5 eV, but rises to 47 μm² per μm³ by 5 eV. The sphere's plasmon needs ε₁ near −3.5 and a small ε₂.", "From 3.05 eV to 3.94 eV, ε₁ is negative for one polarisation and positive for another, and that is the widest of several such stretches. But to count as hyperbolic it has to be larger in size than ε₂ in both, and no such range is 0.05 eV wide. Within that stretch it comes nearest at 3.24 eV, where ε is −2.0 + 17i across c and 10 + 17i along c."]}, "run_times": {"this_property": ["r²SCAN single point with independent-particle optics (9 atoms, 539 k-points, 108 bands, k·p interpolation between the k-points): 65 s on 4 vCPUs (AMD EPYC)."]}}